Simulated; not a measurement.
{"formula": "Cu2ZnSiS4", "space_group": "I-42m", "property": "point defect", "of": {"defect": "Zn on Si's site"}, "method": {"name": "HSE06 supercell at one k-point, with the atoms held where r²SCAN left them after a search in PBEsol, and corrected for its size", "program": "VASP 6.6.1, with our DFT code for the band gap and the permittivities, and pydefect 0.10.1 for the correction"}, "notes": ["Charges from +2 to −2 were calculated, in a supercell of 48 atoms whose images lie 9.8 Å apart. There, at one mean-value k-point, away from Γ, VASP relaxed 14 defect structures with PBEsol, and then, with r²SCAN, the best at each charge that the defect held. A relaxation stops, often at its first step in the second functional, once it is predicted to gain under 4 meV more in the first or 8 meV in the second, and that gain is counted. One that runs out of steps may have up to 50 meV left. The size correction (after Kumagai and Oba) uses a static permittivity of 8.4 to 9.4 by axis.", "Each charge's spin was chosen at a k-point that splits degenerate levels, and in PBEsol unless another came close there, so a higher one may be the true one. Only the nearest neighbours are listed, so longer bonds may be left out.", "The remaining notes are on the crystal's structure and ground state.", "r²SCAN puts Cu's and Ag's filled d levels too high, so such a compound's gap is typically 0.6 to 1.1 eV too narrow, and can close."], "caution": "Some of these results are doubtful; see the notes after them.", "structure": {"cell": {"a": 5.225, "c": 10.486}, "sites": [["Cu", "4d", 0, 0.5, 0.25], ["Zn", "2a", 0, 0, 0], ["Si", "2b", 0, 0, 0.5], ["S", "8i", 0.2333, 0.2333, 0.3772]], "relaxed_in": "r²SCAN", "starting_structure": "a calculated one from the Alexandria database"}, "values": {"host_band_gap_eV": 2.54, "stable_charges": [0, -1, -2], "transition_levels": [{"charges": "0/-1", "above_valence_band_eV": null, "below_conduction_band_eV": null}, {"charges": "-1/-2", "above_valence_band_eV": 0.86, "below_conduction_band_eV": 1.68}]}, "ground_state": {"method": "r²SCAN", "program": "our DFT code", "energy_above_hull_meV_per_atom": 0, "magnetic_order": "none"}, "notes_on_the_results": {"notes": ["VASP then ran HSE06 on four of the defect's structures and on the perfect cell, with the atoms held. Those are the states that were stable in r²SCAN or might become so, and the hybrid hasn't tested any other charge. The valence-band top is the perfect cell's highest level, moved by r²SCAN's step from its k-point to the true top, and the gap of 2.5 eV is HSE06's by our DFT code.", "A carrier is widely spread in the hybrid. In so small a cell its exchange with itself and the size correction then make its level too deep, so that isn't settled. In our tests such acceptors came out 0.15 to 0.35 eV deeper than measured.", "A charge of +1 isn't counted, since its last carriers are probably the band's own, which only so small a cell holds near the defect.", "As the Fermi level rises through the gap, the defect's charge seems to go from +1 to 0, then −1, then −2. (+1/0) isn't settled, and came out 0.03 eV above the valence-band top and 2.51 eV below the conduction-band bottom. (0/−1) isn't settled, and came out 0.39 eV above the valence-band top and 2.16 eV below the conduction-band bottom. (−1/−2) lies 0.86 eV above the valence-band top and 1.68 eV below the conduction-band bottom.", "Counting from the valence-band top, the study from r²SCAN's energies, in the same gap, has (0/−1) at 0.06 eV; (−1/−2) at 1.30 eV. Not all of that study's levels are settled.", "At a charge of −2, it has 4 S at 2.30 Å, where Si had 4 S at 2.15 Å. At a charge of −1, with one unpaired electron and 72% of the atoms' spin on four Cu and three S, it has 4 S at 2.30 Å, where Si had 4 S at 2.15 Å. At a charge of 0, with two unpaired electrons and 58% of the atoms' spin on five Cu and two S, it has 4 S at 2.31 Å, where Si had 4 S at 2.15 Å. At a charge of +1, with one unpaired electron, it has 4 S at 2.31 Å, where Si had 4 S at 2.15 Å.", "At a charge of +1 a carrier has a wide orbital, which in so small a cell gains up to 0.15 eV too much by exchange with itself, so it may be bound that much less.", "HSE06 often makes so wide a gap too narrow, by a few tenths of an eV or, in the widest, by over 2 eV, so levels may lie further from one edge or both than is given, and one just inside the true gap may be missed.", "Another form of this crystal is 4 meV per atom lower, so this one may be unstable to a distortion that this supercell can't hold."], "on_the_method": {"known_error": "This sort of defect wasn't checked systematically, but donors' levels deeper than 0.1 eV were 0.3 eV from measured ones on average, and anion vacancies' 0.5 eV."}}, "run_times": {"this_property": ["Our DFT code, r²SCAN single point (8 atoms, 75 k-points): 6 s on 4 vCPUs (AMD EPYC).", "Our DFT code, HSE06 single point with band energies (8 atoms, 75 k-points, bands at 3 k-points): 46 s on 16 vCPUs (AMD EPYC).", "Our DFT code, r²SCAN single point with band energies (8 atoms, 147 k-points, bands at 4 k-points): 6 s on 4 vCPUs (AMD EPYC).", "Our DFT code, r²SCAN DFPT Γ-point phonons, permittivity and Born charges with their ground state (8 atoms, 5×5×5 k-mesh, further k-points of its own for the field's response): 24 s on 16 vCPUs (AMD EPYC).", "pydefect, finite-size charge corrections, 18 runs: 2 s each on 4 vCPUs, summing to 36 s.", "Its runs, timed or not, include those on the perfect crystal, and the semilocal search for the defect's structures."]}}